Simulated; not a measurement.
{"formula": "HfZr5In4", "space_group": "P4/mmm", "property": "plasma frequency and Fermi velocity", "method": {"name": "r²SCAN", "program": "The DFT code and BoltzTraP2 26.3.1", "known_error": "In our tests on 28 metals, its plasma frequencies missed the measured ones by 13% in the median and were mostly too high, most of all in the magnets Fe and FeSn, at 1.7 and 2.6 times the measured."}, "notes": ["BoltzTraP2 interpolated the bands from 264 irreducible k-points. The sums over the Fermi surface are at 300 K, without spin–orbit coupling. The plasma frequency is Drude's, unscreened. All electrons are taken to have one mean free path λ, which isn't calculated. Correlations that make electrons heavier are left out."], "values": {"plasma_frequency_eV": 4.1, "rms_fermi_velocity_1e5_m_per_s": 4.61, "resistivity_times_mean_free_path_1e-16_ohm_m2": 14.3, "lowest_plasma_frequency_eV": 2.42, "highest_plasma_frequency_eV": 4.72, "resistivity_times_mean_free_path_along_best_axis_1e-16_ohm_m2": 10.9, "resistivity_times_mean_free_path_along_worst_axis_1e-16_ohm_m2": 37.3}, "structure": {"cell": {"a": 3.154, "c": 22.36}, "sites": [["Hf", "1a", 0, 0, 0], ["Zr", "1d", 0.5, 0.5, 0.5], ["Zr", "2h", 0.5, 0.5, 0.1009], ["Zr", "2h", 0.5, 0.5, 0.3027], ["In", "2g", 0, 0, 0.2037], ["In", "2g", 0, 0, 0.4012]], "relaxed_in": "r²SCAN", "starting_structure": "a calculated one from the Alexandria database"}, "ground_state": {"method": "r²SCAN", "program": "dft", "energy_above_hull_meV_per_atom": 23, "magnetic_order": "none"}, "notes_on_the_results": {"notes": ["The plasma frequency is 4.72 eV in the ab plane and 2.42 along c, with a root mean square of 4.10. On their own k-mesh, these sums have 0.67 states per eV and atom at the Fermi level.", "The resistivity times λ is 10.9 × 10⁻¹⁶ Ω m² in the ab plane and 37.3 along c, with a harmonic mean of 14.3."]}, "run_times": {"this_property": ["r²SCAN single point with band energies (10 atoms, 196 k-points, bands at 63 k-points): 23 s on 4 vCPUs (AMD EPYC).", "r²SCAN single point with band energies, 4 runs (10 atoms, 196 k-points): from 10 s (bands at 108 k-points) to 29 s (bands at 320 k-points) on 16 vCPUs (AMD EPYC), summing to 78 s.", "BoltzTraP2, band interpolation and Boltzmann transport, 3 runs (10 atoms): from 5 s (8 bands, 63 irreducible k-points) to 8 s (9 bands, 264 irreducible k-points) on 4 vCPUs (AMD EPYC), summing to 19 s.", "Together these used 24 vCPU-minutes."]}}